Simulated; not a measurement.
{"material": "amorphous Tm₂O₃ on Ge", "family": "amorphous insulators on silicon, germanium and other cubic channels", "design": {"channel": "Ge", "host": "Tm", "guest": null, "share": 0.4, "nitrogen": 0}, "what": "one periodic stack of amorphous Tm₂O₃ and Ge(001), with two interfaces", "formula": "Tm48Ge88O88", "method": "A stack is periodic, with two abrupt interfaces on Ge(001), and has no native oxide, interlayer, hydrogen or fixed charge. The insulator has just enough extra anions to take the electrons of the faces' cut bonds. The insulator was melted and quenched between the faces by the learned potential PET-MAD, with every mass set to 25 u, under restraints that keep the channel whole, its back bonds free of anions, the anions apart and the film unpolarised. Then r²SCAN relaxed it for up to about eight steps at one k-point, with the channel's inner planes held, and lined up the two sides by the potentials at their atoms. The insulator's edges are medians over 6 cells of the glass alone, which PET-MAD quenched and r²SCAN relaxed. They are from PBE0 with 1/ε∞ of exact exchange, in one snapshot of PET-MAD's zero-point and 300 K vibrations. The channel's edges are HSE06's at r²SCAN's lattice, with the valence edge raised as spin–orbit coupling raises r²SCAN's. The code is our DFT code, but for the channel's lattice and spin–orbit shift and the glass's ε∞, which are VASP's.", "check_against_measurements": {"summary": "This method failed its check, against internal photoemission from one group on 12 channels and photoemission from seven groups on silicon. Between channels, a change in the insulator's conduction edge over the channel's valence edge was 0.68 eV off (root mean square), where 0.5 was allowed and predicting no change gives 0.70. A change of insulator was 0.69 eV off for electrons, against 0.64, and 0.87 for holes, against 0.92. Without silica, both were about twice as far off as predicting no change. Against internal photoemission, the conduction edges of insulators other than silica lay 0.5 eV too low on silicon, on average, and 0.5 eV too high on germanium. Barriers for holes were 0.7 eV too high on average, and Al₂O₃'s and HfO₂'s on silicon 0.9 to 2.3 eV too high. Nine of the alloy channels weren't compared, SiGe among them. The channel's gap, which the barrier for electrons subtracts, is unchecked, as are the density, the permittivity and the bonds.", "properties": {}}, "known_limit": "Where our DFT code holds a lanthanide's 4f shell in the core, it uses pslibrary's PAW files with an added f projector. That projector was set by agreement with VASP, so a repeat in VASP isn't wholly independent.", "caveats": ["The potential feels no long-range field, and it sets where the ions near the interface end up, and so the interface's dipole. Melting eight pairs again in r²SCAN moved their mean barriers by up to 0.7 eV, and the standard errors leave that out.", "A stack has a gap if r²SCAN gives it over 0.3 eV at its one k-point. The others are averaged in, and the mean is unsound if they are the majority.", "The learned potential treated Tm as Lu. DFT has Tm with its 4f shell in the core, so the edges leave out any 4f levels.", "By our own rule, a cell is partly crystallised if its cations' strongest Bragg peak is over half a perfect crystal's. Glassy ones have 0.15 to 0.4 of it, and some lie between.", "The hybrid's gaps of these glasses can miss those of real films by about 2 eV either way. Silica's is 9.9 eV against a measured 8.9 (Afanas'ev and Stesmans, 2000)."], "this_stack": {"electron_barrier_ev": 2.842, "hole_barrier_ev": 2.197, "r2scan_gap_at_one_k_point_ev": 0.924}, "mean_of_all_stacks": {"electron_barrier_ev": 2.851, "hole_barrier_ev": 2.188, "percent_with_a_gap": 70.0}, "partly_crystallised": false, "strongest_bragg_peak_of_the_cations": 0.372, "mean_atom_of_the_channel_faces": {"bonds_to_insulator_anions": 2.062, "bonds_to_insulator_cations": 0.0, "bonds_along_the_face": 0.0, "share_with_under_four_bonds": 0.0}, "largest_force_left_ev_angstrom": 0.209, "quench_ps": 13.8, "structure_from_learned_potential": {"lattice_angstrom": [[11.361, 0.0, 0.0], [0.0, 11.361, 0.0], [0.0, 0.0, 30.873]], "sites_fractional": [["Ge", 0.0194, 0.0256, 0.4607], ["Ge", 0.226, 0.2387, 0.4626], ["Ge", 0.0245, 0.5172, 0.4529], ["Ge", 0.2297, 0.7263, 0.4647], ["Ge", 0.5166, 0.0196, 0.4581], ["Ge", 0.7267, 0.2198, 0.4597], ["Ge", 0.509, 0.534, 0.4627], ["Ge", 0.7346, 0.7457, 0.4591], ["Ge", 0.1294, 0.3732, 0.4102], ["Ge", 0.374, 0.133, 0.4165], ["Ge", 0.1267, 0.8751, 0.4186], ["Ge", 0.3722, 0.6342, 0.4139], ["Ge", 0.6204, 0.379, 0.4195], ["Ge", 0.8783, 0.1283, 0.4134], ["Ge", 0.6256, 0.8816, 0.4124], ["Ge", 0.8745, 0.6307, 0.4143], ["Ge", 0.9991, 0.2518, 0.3668], ["Ge", 0.2518, 0.9997, 0.3708], ["Ge", 0.0017, 0.7554, 0.3694], ["Ge", 0.2562, 0.5017, 0.3676], ["Ge", 0.4994, 0.256, 0.37], ["Ge", 0.7549, 0.0018, 0.3678], ["Ge", 0.5004, 0.7537, 0.368], ["Ge", 0.7492, 0.4982, 0.3704], ["Ge", 0.125, 0.125, 0.322], ["Ge", 0.375, 0.375, 0.322], ["Ge", 0.125, 0.625, 0.322], ["Ge", 0.375, 0.875, 0.322], ["Ge", 0.625, 0.125, 0.322], ["Ge", 0.875, 0.375, 0.322], ["Ge", 0.625, 0.625, 0.322], ["Ge", 0.875, 0.875, 0.322], ["Ge", 0.0, 0.0, 0.276], ["Ge", 0.25, 0.25, 0.276], ["Ge", 0.0, 0.5, 0.276], ["Ge", 0.25, 0.75, 0.276], ["Ge", 0.5, 0.0, 0.276], ["Ge", 0.75, 0.25, 0.276], ["Ge", 0.5, 0.5, 0.276], ["Ge", 0.75, 0.75, 0.276], ["Ge", 0.125, 0.375, 0.23], ["Ge", 0.375, 0.125, 0.23], ["Ge", 0.125, 0.875, 0.23], ["Ge", 0.375, 0.625, 0.23], ["Ge", 0.625, 0.375, 0.23], ["Ge", 0.875, 0.125, 0.23], ["Ge", 0.625, 0.875, 0.23], ["Ge", 0.875, 0.625, 0.23], ["Ge", 0.0, 0.25, 0.184], ["Ge", 0.25, 0.0, 0.184], ["Ge", 0.0, 0.75, 0.184], ["Ge", 0.25, 0.5, 0.184], ["Ge", 0.5, 0.25, 0.184], ["Ge", 0.75, 0.0, 0.184], ["Ge", 0.5, 0.75, 0.184], ["Ge", 0.75, 0.5, 0.184], ["Ge", 0.125, 0.125, 0.138], ["Ge", 0.375, 0.375, 0.138], ["Ge", 0.125, 0.625, 0.138], ["Ge", 0.375, 0.875, 0.138], ["Ge", 0.625, 0.125, 0.138], ["Ge", 0.875, 0.375, 0.138], ["Ge", 0.625, 0.625, 0.138], ["Ge", 0.875, 0.875, 0.138], ["Ge", 0.9981, 0.0072, 0.0919], ["Ge", 0.2477, 0.2522, 0.0946], ["Ge", 0.9985, 0.5043, 0.0879], ["Ge", 0.2497, 0.7517, 0.0902], ["Ge", 0.5007, 0.0012, 0.0916], ["Ge", 0.7543, 0.2526, 0.0906], ["Ge", 0.5003, 0.5055, 0.0879], ["Ge", 0.7577, 0.7437, 0.0921], ["Ge", 0.132, 0.3724, 0.0454], ["Ge", 0.3842, 0.1448, 0.0497], ["Ge", 0.1325, 0.8912, 0.0477], ["Ge", 0.3731, 0.6391, 0.0389], ["Ge", 0.6474, 0.3884, 0.0432], ["Ge", 0.8851, 0.1385, 0.0433], ["Ge", 0.6337, 0.8746, 0.0497], ["Ge", 0.874, 0.6298, 0.0377], ["Ge", 0.0307, 0.2399, 0.9922], ["Ge", 0.2506, 0.0334, 0.0047], ["Ge", 0.9876, 0.7999, 0.9995], ["Ge", 0.2807, 0.4665, 0.9987], ["Ge", 0.5013, 0.2763, 0.0023], ["Ge", 0.7631, 0.9953, 0.0058], ["Ge", 0.5265, 0.7584, 0.9959], ["Ge", 0.7274, 0.526, 0.9818], ["Tm", 0.4945, 0.5455, 0.9229], ["Tm", 0.9361, 0.3525, 0.6336], ["Tm", 0.8122, 0.3009, 0.8097], ["O", 0.7779, 0.7782, 0.713], ["Tm", 0.9009, 0.8924, 0.5621], ["O", 0.1856, 0.351, 0.8627], ["O", 0.4634, 0.5218, 0.6014], ["O", 0.352, 0.1964, 0.797], ["O", 0.1161, 0.4824, 0.7687], ["O", 0.5379, 0.639, 0.8641], ["O", 0.7706, 0.8492, 0.8926], ["O", 0.3549, 0.6118, 0.7025], ["O", 0.435, 0.5081, 0.5117], ["Tm", 0.186, 0.5221, 0.8949], ["Tm", 0.208, 0.2481, 0.6643], ["Tm", 0.4749, 0.4345, 0.7163], ["Tm", 0.5467, 0.1643, 0.7997], ["O", 0.6054, 0.2842, 0.6624], ["O", 0.9197, 0.2304, 0.6889], ["O", 0.4561, 0.3975, 0.8848], ["Tm", 0.5032, 0.0135, 0.9239], ["O", 0.4533, 0.9987, 0.771], ["Tm", 0.74, 0.5814, 0.7223], ["O", 0.2287, 0.4083, 0.9489], ["Tm", 0.5257, 0.4843, 0.8187], ["O", 0.7736, 0.755, 0.603], ["O", 0.1786, 0.2427, 0.7353], ["O", 0.7767, 0.7916, 0.5114], ["Tm", 0.6274, 0.4282, 0.6184], ["O", 0.3399, 0.3828, 0.6706], ["O", 0.2926, 0.7165, 0.6215], ["O", 0.5983, 0.5451, 0.6737], ["O", 0.7942, 0.0182, 0.5993], ["O", 0.5029, 0.7569, 0.5806], ["Tm", 0.3237, 0.2699, 0.9051], ["Tm", 0.387, 0.3726, 0.562], ["Tm", 0.7203, 0.2281, 0.713], ["O", 0.9446, 0.9813, 0.5055], ["O", 0.3517, 0.1256, 0.6786], ["O", 0.6523, 0.8478, 0.7939], ["O", 0.4431, 0.1514, 0.8733], ["O", 0.1311, 0.1235, 0.4864], ["Tm", 0.6162, 0.815, 0.8589], ["O", 0.2458, 0.307, 0.5142], ["O", 0.0094, 0.5616, 0.8925], ["O", 0.4502, 0.9045, 0.8675], ["O", 0.6809, 0.4196, 0.9354], ["O", 0.2045, 0.6191, 0.8363], ["Tm", 0.9774, 0.7677, 0.7177], ["O", 0.1186, 0.7515, 0.7645], ["O", 0.1294, 0.1164, 0.9773], ["O", 0.9979, 0.2333, 0.8046], ["O", 0.0626, 0.2637, 0.5902], ["Tm", 0.0737, 0.8776, 0.8107], ["Tm", 0.8268, 0.4127, 0.5408], ["O", 0.5482, 0.8261, 0.6835], ["O", 0.2634, 0.9655, 0.5861], ["O", 0.3696, 0.4579, 0.7802], ["O", 0.6254, 0.114, 0.4835], ["O", 0.053, 0.7983, 0.946], ["O", 0.9526, 0.9418, 0.76], ["O", 0.314, 0.9853, 0.9553], ["O", 0.2371, 0.4974, 0.5811], ["O", 0.8739, 0.9028, 0.98], ["Tm", 0.7217, 0.8791, 0.6549], ["O", 0.7019, 0.5235, 0.5632], ["O", 0.9594, 0.4904, 0.5833], ["O", 0.5231, 0.8287, 0.9461], ["O", 0.0787, 0.6745, 0.6665], ["Tm", 0.3495, 0.642, 0.5612], ["Tm", 0.9788, 0.4371, 0.7239], ["Tm", 0.2282, 0.5446, 0.6536], ["Tm", 0.9382, 0.0548, 0.6502], ["O", 0.9901, 0.2943, 0.9405], ["O", 0.5476, 0.0442, 0.5963], ["Tm", 0.4309, 0.9263, 0.5668], ["O", 0.8588, 0.5067, 0.6675], ["Tm", 0.003, 0.5879, 0.8154], ["O", 0.8237, 0.5899, 0.9417], ["O", 0.6264, 0.3232, 0.8306], ["O", 0.9176, 0.6042, 0.7502], ["O", 0.867, 0.463, 0.8375], ["Tm", 0.4715, 0.6791, 0.6516], ["O", 0.9741, 0.4305, 0.4966], ["O", 0.0946, 0.412, 0.6677], ["O", 0.8032, 0.3806, 0.7454], ["O", 0.1047, 0.0642, 0.6845], ["O", 0.4297, 0.4135, 0.9861], ["O", 0.3309, 0.6284, 0.9171], ["O", 0.643, 0.069, 0.8738], ["Tm", 0.139, 0.8496, 0.6212], ["O", 0.7357, 0.1318, 0.7768], ["O", 0.9404, 0.867, 0.6568], ["Tm", 0.7709, 0.9518, 0.7561], ["Tm", 0.1404, 0.9655, 0.9182], ["O", 0.0283, 0.7601, 0.5785], ["Tm", 0.3404, 0.7425, 0.8611], ["O", 0.692, 0.0531, 0.9594], ["Tm", 0.167, 0.1147, 0.5641], ["O", 0.551, 0.2762, 0.7457], ["Tm", 0.6599, 0.6949, 0.5534], ["O", 0.2087, 0.8819, 0.8625], ["Tm", 0.036, 0.1204, 0.7472], ["Tm", 0.9126, 0.7296, 0.9049], ["O", 0.4905, 0.2055, 0.9508], ["Tm", 0.8706, 0.4298, 0.905], ["O", 0.7784, 0.2514, 0.5118], ["Tm", 0.3221, 0.0353, 0.8381], ["O", 0.5919, 0.5578, 0.7623], ["O", 0.2064, 0.1235, 0.8851], ["O", 0.4513, 0.9574, 0.5022], ["O", 0.9882, 0.0273, 0.8842], ["O", 0.6219, 0.6414, 0.4804], ["Tm", 0.2605, 0.6232, 0.7661], ["O", 0.8247, 0.2401, 0.8807], ["O", 0.5993, 0.621, 0.9779], ["Tm", 0.6151, 0.2622, 0.8951], ["O", 0.7853, 0.3047, 0.596], ["Tm", 0.4681, 0.1808, 0.6327], ["Tm", 0.69, 0.1539, 0.5673], ["Tm", 0.9308, 0.649, 0.6215], ["Tm", 0.3089, 0.0916, 0.7409], ["Tm", 0.0368, 0.2086, 0.8722], ["O", 0.0378, 0.0063, 0.5934], ["O", 0.1341, 0.6037, 0.4808], ["O", 0.9557, 0.7555, 0.8397], ["Tm", 0.5064, 0.8258, 0.7533], ["O", 0.1758, 0.0267, 0.7855], ["O", 0.7604, 0.0345, 0.6931], ["O", 0.3038, 0.2246, 0.5973], ["O", 0.3863, 0.7407, 0.7932], ["Tm", 0.104, 0.4103, 0.5494], ["Tm", 0.2254, 0.3396, 0.7929], ["O", 0.2934, 0.7626, 0.5136], ["O", 0.5462, 0.2876, 0.5762], ["Tm", 0.8035, 0.0316, 0.9021]]}, "structure_after_r2scan": {"lattice_angstrom": [[11.361, 0.0, 0.0], [0.0, 11.361, 0.0], [0.0, 0.0, 30.873]], "sites_fractional": [["Ge", 0.0187, 0.0204, 0.4618], ["Ge", 0.2256, 0.2371, 0.4584], ["Ge", 0.0268, 0.5098, 0.4552], ["Ge", 0.2311, 0.725, 0.4616], ["Ge", 0.5087, 0.0137, 0.4579], ["Ge", 0.7211, 0.2143, 0.4578], ["Ge", 0.5027, 0.5245, 0.4604], ["Ge", 0.7248, 0.7343, 0.4602], ["Ge", 0.1251, 0.3713, 0.4089], ["Ge", 0.3726, 0.1286, 0.4147], ["Ge", 0.1251, 0.8741, 0.4178], ["Ge", 0.3706, 0.6295, 0.412], ["Ge", 0.6174, 0.3736, 0.4181], ["Ge", 0.8739, 0.1206, 0.4142], ["Ge", 0.6199, 0.8737, 0.4135], ["Ge", 0.8737, 0.6244, 0.4173], ["Ge", 0.995, 0.2473, 0.3667], ["Ge", 0.2494, 0.9979, 0.3693], ["Ge", 0.9985, 0.7515, 0.3698], ["Ge", 0.2528, 0.4987, 0.3663], ["Ge", 0.4973, 0.2523, 0.3683], ["Ge", 0.7499, 0.9957, 0.3678], ["Ge", 0.4981, 0.7503, 0.3667], ["Ge", 0.7485, 0.4971, 0.3703], ["Ge", 0.125, 0.125, 0.322], ["Ge", 0.375, 0.375, 0.322], ["Ge", 0.125, 0.625, 0.322], ["Ge", 0.375, 0.875, 0.322], ["Ge", 0.625, 0.125, 0.322], ["Ge", 0.875, 0.375, 0.322], ["Ge", 0.625, 0.625, 0.322], ["Ge", 0.875, 0.875, 0.322], ["Ge", 0.0, 0.0, 0.276], ["Ge", 0.25, 0.25, 0.276], ["Ge", 0.0, 0.5, 0.276], ["Ge", 0.25, 0.75, 0.276], ["Ge", 0.5, 0.0, 0.276], ["Ge", 0.75, 0.25, 0.276], ["Ge", 0.5, 0.5, 0.276], ["Ge", 0.75, 0.75, 0.276], ["Ge", 0.125, 0.375, 0.23], ["Ge", 0.375, 0.125, 0.23], ["Ge", 0.125, 0.875, 0.23], ["Ge", 0.375, 0.625, 0.23], ["Ge", 0.625, 0.375, 0.23], ["Ge", 0.875, 0.125, 0.23], ["Ge", 0.625, 0.875, 0.23], ["Ge", 0.875, 0.625, 0.23], ["Ge", 0.0, 0.25, 0.184], ["Ge", 0.25, 0.0, 0.184], ["Ge", 0.0, 0.75, 0.184], ["Ge", 0.25, 0.5, 0.184], ["Ge", 0.5, 0.25, 0.184], ["Ge", 0.75, 0.0, 0.184], ["Ge", 0.5, 0.75, 0.184], ["Ge", 0.75, 0.5, 0.184], ["Ge", 0.125, 0.125, 0.138], ["Ge", 0.375, 0.375, 0.138], ["Ge", 0.125, 0.625, 0.138], ["Ge", 0.375, 0.875, 0.138], ["Ge", 0.625, 0.125, 0.138], ["Ge", 0.875, 0.375, 0.138], ["Ge", 0.625, 0.625, 0.138], ["Ge", 0.875, 0.875, 0.138], ["Ge", 0.9983, 0.0052, 0.0924], ["Ge", 0.2469, 0.2514, 0.0948], ["Ge", 0.9968, 0.5041, 0.0888], ["Ge", 0.2499, 0.7487, 0.0904], ["Ge", 0.4999, 0.9984, 0.0928], ["Ge", 0.7554, 0.2511, 0.0917], ["Ge", 0.4999, 0.5021, 0.0883], ["Ge", 0.7568, 0.7427, 0.0929], ["Ge", 0.1248, 0.3679, 0.0459], ["Ge", 0.3781, 0.1351, 0.0505], ["Ge", 0.1273, 0.884, 0.0479], ["Ge", 0.3695, 0.6291, 0.039], ["Ge", 0.6415, 0.378, 0.044], ["Ge", 0.8807, 0.133, 0.0439], ["Ge", 0.6266, 0.8665, 0.0507], ["Ge", 0.8674, 0.6239, 0.0383], ["Ge", 0.029, 0.2306, 0.9932], ["Ge", 0.2441, 0.0253, 0.0057], ["Ge", 0.977, 0.7946, 0.0018], ["Ge", 0.2768, 0.4527, 0.999], ["Ge", 0.4953, 0.2633, 0.004], ["Ge", 0.7549, 0.9895, 0.0085], ["Ge", 0.5243, 0.7416, 0.9977], ["Ge", 0.7213, 0.5094, 0.9831], ["Tm", 0.4854, 0.5219, 0.9256], ["Tm", 0.9173, 0.32, 0.6337], ["Tm", 0.804, 0.2715, 0.811], ["O", 0.7555, 0.7492, 0.717], ["Tm", 0.8747, 0.8736, 0.5624], ["O", 0.1688, 0.325, 0.8658], ["O", 0.4759, 0.5275, 0.5934], ["O", 0.3391, 0.1807, 0.8074], ["O", 0.0978, 0.4528, 0.7688], ["O", 0.5232, 0.6127, 0.8652], ["O", 0.763, 0.8235, 0.8966], ["O", 0.3311, 0.5714, 0.7008], ["O", 0.4297, 0.5006, 0.5091], ["Tm", 0.1747, 0.4946, 0.8969], ["Tm", 0.1853, 0.2089, 0.6593], ["Tm", 0.457, 0.403, 0.7137], ["Tm", 0.542, 0.1286, 0.8089], ["O", 0.5859, 0.2839, 0.6678], ["O", 0.8861, 0.2064, 0.6887], ["O", 0.4491, 0.3725, 0.8875], ["Tm", 0.4944, 0.9927, 0.9259], ["O", 0.444, 0.976, 0.7783], ["Tm", 0.7191, 0.549, 0.7234], ["O", 0.2284, 0.38, 0.9514], ["Tm", 0.5042, 0.4516, 0.8202], ["O", 0.7466, 0.7478, 0.6027], ["O", 0.1841, 0.2157, 0.7345], ["O", 0.7521, 0.7875, 0.5127], ["Tm", 0.6273, 0.4198, 0.6203], ["O", 0.3334, 0.3479, 0.6616], ["O", 0.2665, 0.6842, 0.6222], ["O", 0.5745, 0.5305, 0.6749], ["O", 0.7762, 0.0095, 0.5976], ["O", 0.4778, 0.7563, 0.5828], ["Tm", 0.3145, 0.241, 0.9033], ["Tm", 0.3827, 0.3616, 0.5585], ["Tm", 0.6983, 0.1978, 0.7148], ["O", 0.9789, 0.9761, 0.5135], ["O", 0.3345, 0.0929, 0.6739], ["O", 0.6412, 0.8239, 0.7973], ["O", 0.4387, 0.1206, 0.8768], ["O", 0.127, 0.1274, 0.4829], ["Tm", 0.6075, 0.7883, 0.8626], ["O", 0.2538, 0.3146, 0.5061], ["O", 0.9994, 0.5394, 0.8935], ["O", 0.4407, 0.8763, 0.8699], ["O", 0.673, 0.401, 0.9382], ["O", 0.1954, 0.5878, 0.8373], ["Tm", 0.9562, 0.7321, 0.7172], ["O", 0.0993, 0.7116, 0.764], ["O", 0.1264, 0.1092, 0.9781], ["O", 0.9955, 0.2058, 0.8043], ["O", 0.046, 0.2196, 0.5941], ["Tm", 0.0719, 0.8458, 0.8084], ["Tm", 0.8271, 0.4048, 0.5398], ["O", 0.5242, 0.8011, 0.6868], ["O", 0.2337, 0.9285, 0.5845], ["O", 0.3509, 0.4261, 0.7796], ["O", 0.6203, 0.1084, 0.4815], ["O", 0.043, 0.7812, 0.9491], ["O", 0.9472, 0.9153, 0.7605], ["O", 0.3078, 0.9725, 0.9572], ["O", 0.2328, 0.473, 0.58], ["O", 0.8687, 0.902, 0.9818], ["Tm", 0.6988, 0.849, 0.6597], ["O", 0.731, 0.5296, 0.5727], ["O", 0.9634, 0.4547, 0.5848], ["O", 0.519, 0.8104, 0.9479], ["O", 0.047, 0.6402, 0.6636], ["Tm", 0.332, 0.6323, 0.5601], ["Tm", 0.9584, 0.4035, 0.7246], ["Tm", 0.202, 0.5134, 0.6516], ["Tm", 0.9096, 0.0297, 0.652], ["O", 0.9852, 0.2821, 0.9419], ["O", 0.5288, 0.0459, 0.5962], ["Tm", 0.411, 0.9259, 0.5681], ["O", 0.8275, 0.4746, 0.6657], ["Tm", 0.9912, 0.562, 0.8149], ["O", 0.8199, 0.5702, 0.9442], ["O", 0.617, 0.2959, 0.8324], ["O", 0.8977, 0.5709, 0.7501], ["O", 0.8599, 0.4348, 0.8385], ["Tm", 0.4471, 0.6588, 0.6521], ["O", 0.9858, 0.4183, 0.4991], ["O", 0.0766, 0.3756, 0.6692], ["O", 0.7815, 0.3501, 0.7478], ["O", 0.0791, 0.0535, 0.6809], ["O", 0.4276, 0.4045, 0.9904], ["O", 0.3201, 0.6028, 0.9193], ["O", 0.6395, 0.045, 0.8753], ["Tm", 0.1084, 0.8127, 0.6218], ["O", 0.7217, 0.1065, 0.78], ["O", 0.9132, 0.8415, 0.6604], ["Tm", 0.7632, 0.9263, 0.7596], ["Tm", 0.1352, 0.9421, 0.9191], ["O", 0.994, 0.7323, 0.5778], ["Tm", 0.3315, 0.713, 0.8616], ["O", 0.6796, 0.0412, 0.962], ["Tm", 0.1277, 0.0652, 0.5612], ["O", 0.5078, 0.2164, 0.7452], ["Tm", 0.6308, 0.6759, 0.5556], ["O", 0.1983, 0.8539, 0.8636], ["Tm", 0.0484, 0.0854, 0.7476], ["Tm", 0.9097, 0.7078, 0.906], ["O", 0.4825, 0.1906, 0.9533], ["Tm", 0.8628, 0.4088, 0.9063], ["O", 0.7734, 0.2462, 0.5094], ["Tm", 0.3119, 0.0048, 0.8369], ["O", 0.5743, 0.5082, 0.7622], ["O", 0.1962, 0.0961, 0.8849], ["O", 0.441, 0.9631, 0.5034], ["O", 0.9792, 0.0042, 0.8885], ["O", 0.6198, 0.6229, 0.4808], ["Tm", 0.2473, 0.5891, 0.7654], ["O", 0.8184, 0.2185, 0.8835], ["O", 0.5948, 0.6055, 0.979], ["Tm", 0.6116, 0.2417, 0.8988], ["O", 0.7701, 0.292, 0.5925], ["Tm", 0.4462, 0.1839, 0.6328], ["Tm", 0.6725, 0.1432, 0.5651], ["Tm", 0.8931, 0.6144, 0.6168], ["Tm", 0.3427, 0.1042, 0.7408], ["Tm", 0.0269, 0.1841, 0.8735], ["O", 0.0114, 0.968, 0.5977], ["O", 0.1324, 0.6078, 0.478], ["O", 0.9491, 0.7324, 0.8401], ["Tm", 0.4933, 0.8057, 0.7567], ["O", 0.1837, 0.9935, 0.7822], ["O", 0.7356, 0.006, 0.6967], ["O", 0.2843, 0.2053, 0.5884], ["O", 0.3725, 0.71, 0.7929], ["Tm", 0.1067, 0.3631, 0.5529], ["Tm", 0.2047, 0.3101, 0.7952], ["O", 0.2974, 0.7576, 0.5103], ["O", 0.5398, 0.284, 0.578], ["Tm", 0.7969, 0.0049, 0.9065]]}, "definitions": "The barrier for holes is the channel's valence edge less the insulator's, and that for electrons is the insulator's conduction edge less the channel's. By our own rule, the glass's valence edge passes over one filled level for every 20 anions, which in oxides usually puts it 0.2 to 0.7 eV under the highest, and with nitrogen can put it further. Its conduction edge passes over up to as many empty levels that are spread over fewer than ten atoms.", "run_times": ["r²SCAN and HSE06 on the channel's crystal in our DFT code (8 atoms): 44 s on 16 vCPUs (Intel Xeon).", "melt, quench and vibrations of the glass with PET-MAD, 6 runs (100 atoms): 1,040 to 2,305 s each on 4 vCPUs (AMD EPYC, Intel Xeon).", "r²SCAN relaxation of the glass in our DFT code, 6 runs (100 atoms): 101 to 878 s each on 16 vCPUs (AMD EPYC, Intel Xeon).", "levels of the glass in our DFT code, once with HSE06 and twice with dielectric-dependent PBE0, 6 runs (100 atoms): 205 to 472 s each on 16 vCPUs (AMD EPYC, Intel Xeon).", "melt and quench of the insulator on the channel with PET-MAD, 10 runs (224 atoms): 581 to 1,206 s each on 16 vCPUs (Intel Xeon).", "r²SCAN relaxation of the stack in our DFT code, 10 runs (224 atoms): 306 to 736 s each on 16 vCPUs (AMD EPYC, Intel Xeon)."]}